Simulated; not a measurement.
{"formula": "BaSr2O3", "space_group": "P-3m1", "property": "point defect", "of": {"defect": "K on Ba's site"}, "method": {"name": "HSE06 supercell at one k-point, with the atoms held where r²SCAN left them after a search in PBEsol, and corrected for its size", "program": "VASP 6.6.1, with our DFT code for the band gap and the permittivities, and pydefect 0.10.1 for the correction", "known_error": "Only two deep acceptors' levels were checked, which were 0.06 and 0.13 eV deeper than measured."}, "notes": ["Charges from +1 to −1 were calculated, in a supercell of 54 atoms whose images lie 11.2 Å apart. There, at one mean-value k-point, away from Γ, VASP relaxed ten defect structures with PBEsol, and then, with r²SCAN, the best at each charge that the defect held. A relaxation stops, often at its first step in the second functional, once it is predicted to gain under 4 meV more in the first or 8 meV in the second, and that gain is counted. One that runs out of steps may have up to 50 meV left. The size correction (after Kumagai and Oba) uses a static permittivity of 23 to 25 by axis.", "This K has no valence electron left to give once the defect's charge is −1, so at +1 the further holes are on the host's atoms. Only the nearest neighbours are listed, so longer bonds may be left out.", "The remaining notes are on the crystal's structure and ground state.", "The gap in r²SCAN is typically 20 to 30% too narrow, by our tests."], "caution": "Some of these results are doubtful; see the notes after them.", "structure": {"cell": {"a": 3.731, "c": 9.195}, "sites": [["Ba", "1a", 0, 0, 0], ["Sr", "2d", "1/3", "2/3", 0.3404], ["O", "1b", 0, 0, 0.5], ["O", "2d", "1/3", "2/3", 0.8189]], "relaxed_in": "r²SCAN", "starting_structure": "a calculated one from the Open Quantum Materials Database"}, "values": {"host_band_gap_eV": 4.16, "stable_charges": null, "transition_levels": [{"charges": "+1/0", "above_valence_band_eV": null, "below_conduction_band_eV": null}, {"charges": "0/-1", "above_valence_band_eV": null, "below_conduction_band_eV": null}]}, "ground_state": {"method": "r²SCAN", "program": "our DFT code", "energy_above_hull_meV_per_atom": 20, "magnetic_order": "none"}, "notes_on_the_results": {"notes": ["VASP then ran HSE06 on three of the defect's structures and on the perfect cell, with the atoms held. Those are the states that were stable in r²SCAN or might become so, and the hybrid hasn't tested any other charge. The valence-band top is the perfect cell's highest level, moved by r²SCAN's step from its k-point to the true top, and the gap of 4.2 eV is HSE06's by our DFT code.", "The study in r²SCAN has these doubts. A hole traps itself beside it by 0.62 eV, and in the perfect crystal by 0.47 eV, so the defect hardly binds it, and the energy and levels at a charge of 0 aren't counted. The hybrid ran only on its structures, so a level beside a charge of 0 isn't settled here either.", "As the Fermi level rises through the gap, the defect's charge seems to go from +1 to 0, then −1. (+1/0) isn't settled, and came out 0.12 eV above the valence-band top and 4.04 eV below the conduction-band bottom. (0/−1) isn't settled, and came out 0.32 eV above the valence-band top and 3.83 eV below the conduction-band bottom.", "Counting from the valence-band top, the study from r²SCAN's energies, in the same gap, has (0/−1) at 0.62 eV. That study's energy at a charge of 0 isn't plain r²SCAN's, whose self-interaction tends to spread a carrier. The trapped hole's energy is taken from its orbital, as calculated in the same structure without that carrier. Not all of that study's levels are settled.", "At a charge of −1, it has 6 O at 2.82 Å, where Ba had 6 O at 2.72 Å. At a charge of 0, with one unpaired electron and 74% of the atoms' spin on one O, it has 6 O at 2.79 to 2.86 Å, where Ba had 6 O at 2.72 Å. At a charge of +1, it has 6 O at 2.49 to 2.99 Å, where Ba had 6 O at 2.72 Å, and lies 0.5 Å off the site, and 2 O atoms have moved 1.1 Å towards the defect's site, and two O have formed a bond of 1.54 Å.", "With self-interaction taken out, the study in r²SCAN traps a hole 0.62 eV from the valence-band top, at a charge of 0. Methods can differ by half an eV or more on such a carrier, even on one structure.", "No starting structure put a second hole into the first one's distortion, so a state with two may lie lower than any here, which would deepen its level or add one.", "HSE06 often makes so wide a gap too narrow, by a few tenths of an eV or, in the widest, by over 2 eV, so levels may lie further from one edge or both than is given, and one just inside the true gap may be missed."]}, "run_times": {"this_property": ["Our DFT code, r²SCAN single point (6 atoms, 72 k-points): 3 s on 4 vCPUs (Intel Xeon 6975P-C).", "Our DFT code, HSE06 single point with band energies (6 atoms, 50 k-points, bands at 1 k-point): 14 s on 16 vCPUs (AMD EPYC).", "Our DFT code, r²SCAN single point with band energies (6 atoms, 243 k-points, bands at 4 k-points): 5 s on 4 vCPUs (Intel Xeon 6975P-C).", "Our DFT code, r²SCAN DFPT Γ-point phonons, permittivity and Born charges with their ground state (6 atoms, 72 k-points, further k-points of its own for the field's response): 23 s on 4 vCPUs (Intel Xeon Platinum 8488C).", "pydefect, finite-size charge corrections, 14 runs: 2 to 3 s each on 4 vCPUs, summing to 29 s.", "Its runs, timed or not, include those on the perfect crystal, and the semilocal search for the defect's structures."]}}